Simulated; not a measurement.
{"formula": "U4Al7Si5", "space_group": "I4/mmm", "property": "Bader charges", "method": {"name": "r²SCAN, with Bader's analysis of the density", "program": "our DFT code", "known_error": "In our tests on over 100 crystals, our DFT code's and VASP's mean charges of an element differed by 0.01 e in the median, and by about 0.3 e at most, in perchlorates, where our DFT code's match a calculation with all the electrons."}, "notes": ["Sites are numbered by element in the order of the structure's list, and are given only where an element's atoms differ by 0.05 e or more.", "A Bader charge is not an oxidation state: in a salt it's usually smaller, and in an alloy it also counts how the atoms share the space.", "Our own script averages the atoms' charges, and gives any maximum of the density on a bond between two like atoms of a non-metal or metalloid to those atoms.", "Electrons between the atoms, as in an electride, count as an atom's unless the density has a maximum there.", "The values leave out spin–orbit coupling.", "The remaining notes are on the crystal's structure and ground state.", "A partly filled 5f shell has several states in r²SCAN, and a calculation can end in one that is up to 0.1 eV per atom above the lowest, with another gap and another ranking of the magnetic orders. In our tests, r²SCAN's volumes for metals with moments on uranium ran from 4% too small to 7% too large.", "DFT can miss strong correlation in the 5f bands of uranium, so the real states at the Fermi level may be quite different.", "r²SCAN can give a metal moments that are too large, or that the real one lacks, and can choose the wrong order."], "caution": "The crystal's structure or ground state is in some doubt; see the notes after the results.", "values": {"mean_charges_e": {"U": 0.88, "Al": 0.15, "Si": -0.91}, "charges_of_unlike_sites_e": {"Al1": 0.17, "Al2": 0.35, "Al3": 0.04, "Si1": -1.33, "Si2": -0.83, "Si3": -0.79}, "mean_basin_volumes_Å3": {"U": 21.2, "Al": 15.6, "Si": 19.7}}, "structure": {"cell": {"a": 8.375, "c": 16.698}, "sites": [["U", "16m", 0.2442, 0.2442, 0.1169], ["Al", "4e", 0, 0, 0.3751], ["Al", "8g", 0, 0.5, 0.1267], ["Al", "16n", 0, 0.2465, 0.2533], ["Si", "4e", 0, 0, 0.144], ["Si", "8i", 0.2848, 0, 0], ["Si", "8j", 0.2359, 0.5, 0]], "relaxed_in": "r²SCAN", "starting_structure": "a measured one from the Crystallography Open Database"}, "ground_state": {"method": "r²SCAN", "program": "our DFT code", "energy_above_hull_meV_per_atom": 3, "magnetic_order": "antiferromagnetic"}, "notes_on_the_results": {"notes": ["The remaining notes are on the crystal's structure and ground state.", "The ground state's moments on uranium are the spins alone, without the orbital moments that spin–orbit coupling brings. The real moments on uranium, and their order, may be quite different, and in many such metals they vanish."]}, "run_times": {"this_property": ["Our DFT code, r²SCAN single point with Bader charges (32 atoms, 147 k-points, spin-polarised): 2.2 min on 16 vCPUs (AMD EPYC)."]}}